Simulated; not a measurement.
{"formula": "Ni5CuZn6", "space_group": "Cmmm", "property": "electric field gradients and quadrupole couplings", "method": {"name": "r²SCAN", "program": "our DFT code", "known_error": "In our tests on 74 crystals, 83 quadrupole couplings of various elements lay typically 10% from the measured ones, and within 25% four times in five, though small ones can be far off."}, "notes": ["The gradients are for atoms at rest. Vzz is the tensor's principal value of largest size. A coupling is the size of eQVzz/h, for the isotope's tabulated quadrupole moment Q (Stone, IAEA, INDC(NDS)-0833, 2021). A site's number counts its element's sites in the structure's order."], "caution": "Some of these results are doubtful; see the notes after them.", "values": {"sites": {"Ni1": {"Vzz_1e21_V_per_m2": 0.9, "asymmetry": 0.2, "isotope": "61Ni", "quadrupole_coupling_size_MHz": 3.51, "highest_NQR_line_MHz": 1.77}, "Ni2": {"Vzz_1e21_V_per_m2": null}, "Ni3": {"Vzz_1e21_V_per_m2": null}, "Cu": {"Vzz_1e21_V_per_m2": -0.47, "asymmetry": 0.94, "Vzz_axis": "along c (towards a neighbouring Ni)", "isotope": "63Cu", "quadrupole_coupling_size_MHz": 2.51, "highest_NQR_line_MHz": 1.43}, "Zn1": {"Vzz_1e21_V_per_m2": -1.21, "asymmetry": 0.63, "isotope": "67Zn", "quadrupole_coupling_size_MHz": 3.57, "highest_NQR_line_MHz": 1.0}, "Zn2": {"Vzz_1e21_V_per_m2": 0.95, "asymmetry": 0.59, "isotope": "67Zn", "quadrupole_coupling_size_MHz": 2.81, "highest_NQR_line_MHz": 0.795}}}, "structure": {"cell": {"a": 4.125, "b": 12.38, "c": 5.503}, "sites": [["Ni", "2a", 0, 0, 0], ["Ni", "4i", 0, 0.3347, 0], ["Ni", "4j", 0, 0.3344, 0.5], ["Cu", "2d", 0, 0, 0.5], ["Zn", "4l", 0, 0.5, 0.2468], ["Zn", "8n", 0, 0.1686, 0.2483]], "relaxed_in": "r²SCAN", "starting_structure": "a calculated one from the Alexandria database"}, "ground_state": {"method": "r²SCAN", "program": "our DFT code", "energy_above_hull_meV_per_atom": 16, "magnetic_order": "none"}, "notes_on_the_results": {"notes": ["In 10²¹ V/m², Vzz comes out as +0.16 (asymmetry 0.39) at Ni2 and −0.12 (asymmetry 0.92) at Ni3. That isn't given as a value, since it changes much with the k-points.", "At Cu, a coarser mesh of k-points changes the gradient by 7%.", "By Löwdin's projections, Cu's d orbitals hold 9.82 electrons, and dxy + dx²−y² − (dxz + dyz)/2 − dz² is +0.01, with z along the axis of Vzz. These counts move charge from anions to cations, so they compare only between sites with like neighbours, and to about 0.03 electron. A positive imbalance makes Vzz more positive, but uneven p orbitals, which aren't counted, often outweigh it.", "The gradient at Ni1 is less sure than the known error says. In our repeats of gradients over 0.3 × 10²¹ V/m² that passed our other checks, our DFT code's and VASP's sizes differed by over a quarter at 17 of 48 sites of Ni and 12 of 44 of Ir, against 4% of all others.", "At Ni1, Zn1 and Zn2, a coarser mesh of k-points may change the gradient by up to a quarter, or by 0.04 × 10²¹ V/m² where it is small.", "Where the asymmetry is near 1, Vzz's sign and axis say little."]}, "run_times": {"this_property": ["Our DFT code, r²SCAN single point with electric field gradients (12 atoms, 1,344 k-points): 25 s on 16 vCPUs (AMD EPYC).", "Our DFT code, r²SCAN single point with electric field gradients (12 atoms, 576 k-points): 46 s on 4 vCPUs (AMD EPYC).", "Our DFT code, r²SCAN single point (12 atoms, 576 k-points): 71 s on 4 vCPUs (AMD EPYC).", "Together these used 14 vCPU-minutes."]}}